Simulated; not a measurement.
{"formula": "La2Pd2In", "space_group": "Immm", "property": "orbital make-up of the electronic states", "method": {"name": "r²SCAN, with Löwdin's projections of the states", "program": "our DFT code", "known_error": "In our tests on 61 crystals, our DFT code and VASP agreed within 0.05 eV on a centre and 1 point on a share nine times in ten, but another choice of orbitals often changes a share by 10 to 60% of itself, and typically moves a centre by 0.1 eV, or by 0.3 for an early metal's d and 0.7 for a metal's p."}, "notes": ["Our DFT code projects the states on free atoms' orbitals, made orthogonal by Löwdin's method, and our own script averages over energy, so counts and shares are approximate.", "A shell's centre is the mean energy of the middle 80% of its filled states, over all its element's atoms, and its marks are the means around their 10% and 90% points. Its count includes its share of the bonds, so a formally empty shell has one too.", "Energies are from the Fermi level, and states are counted down to −12 eV, or −17 for La 5d, In 5s and In 5p. A shell may have gaps between its marks, so its centre is a mean and needn't be a level. Weight in a distant band can pull a mark far out, and the centre too.", "Densities of states are of both spins, and are converged to about 5%, except beside narrow peaks and in dips. Those at the Fermi level are averaged over about 0.1 eV, so beside a steep edge they take in its tail.", "The rest of the states lies in shells that aren't named, such as most elements' outer s, or in no orbital, as between the atoms. Most metals' empty p shells aren't projected on, so their neighbours' counts and shares take in part of that weight.", "The d shell of La is wide enough to take in part of the neighbours' states, so its weight in the filled states and at the Fermi level can be too high.", "The f shell of La is empty in the free atom, so its count is mixed in from other states, and its weight in the filled states and at the Fermi level depends much on the projection.", "These states are calculated without spin–orbit coupling, which would split In 5p."], "caution": "The crystal's structure or ground state is in some doubt; see the notes after the results.", "structure": {"cell": {"a": 4.702, "b": 6.04, "c": 8.651}, "sites": [["La", "4i", 0, 0, 0.295], ["Pd", "4g", 0, 0.2724, 0], ["In", "2b", 0, 0.5, 0.5]], "relaxed_in": "r²SCAN", "starting_structure": "a guess, made by putting other elements into a known structure and scaling its cell"}, "values": {"filled_shells": {"La 5d": {"electrons_per_atom": 2.1, "centre_eV": -2.1, "lower_mark_eV": -4.7, "upper_mark_eV": -0.3}, "La 4f": {"electrons_per_atom": 0.2, "centre_eV": -1.83, "lower_mark_eV": -3.7, "upper_mark_eV": -0.2}, "Pd 4d": {"electrons_per_atom": 9.2, "centre_eV": -3.21, "lower_mark_eV": -4.0, "upper_mark_eV": -2.2}, "In 5s": {"electrons_per_atom": 1.2, "centre_eV": -5.68, "lower_mark_eV": -6.5, "upper_mark_eV": -1.9}, "In 5p": {"electrons_per_atom": 2.2, "centre_eV": -1.79, "lower_mark_eV": -3.9, "upper_mark_eV": -0.2}}, "states_at_the_fermi_level_per_eV_per_atom": 0.7, "mean_states_per_eV_per_atom_in_ranges_from_the_fermi_level": {"−1.5 to 0 eV": 0.61, "−0.3 to 0 eV": 0.68, "0 to 0.3 eV": 0.59, "0 to 1.5 eV": 0.89}, "shares_at_the_fermi_level_percent": {"La 5d": 44, "In 5p": 26, "Pd 4d": 12, "La 4f": 7, "In 5s": 1, "the rest": 10}, "states_at_the_fermi_level_per_eV_per_atom_of_its_element": {"La 5d": 0.77, "La 4f": 0.12, "Pd 4d": 0.21, "In 5s": 0.028, "In 5p": 0.92}}, "ground_state": {"method": "r²SCAN", "program": "our DFT code", "energy_above_hull_meV_per_atom": 46, "magnetic_order": "none"}, "notes_on_the_results": {"notes": ["Within 1.5 eV of the Fermi level the density of states, per eV and atom and averaged over about 0.1 eV, is highest (1.45) at +1.30 eV. Within 1.5 eV of the Fermi level it is lowest (0.30) at the lower end of that range.", "The remaining notes are on the crystal's structure and ground state.", "The crystal lies 46 meV per atom above another structure of this formula, one from the Materials Project in space group P4/mbm."]}, "run_times": {"this_property": ["Our DFT code, r²SCAN single point with density of states (5 atoms, 10×10×10 k-mesh, 18×18×18 k-mesh for the density of states): 16 s on 16 vCPUs (AMD EPYC)."]}}